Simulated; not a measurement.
{"formula": "TmCo6Ge6", "space_group": "P6/mmm", "property": "magnetic ground state among collinear orders", "method": {"name": "r²SCAN", "program": "our DFT code", "known_error": "On metals of V to Ni other than oxides and halides in our tests, it told rightly whether a magnet has a net moment or is an antiferromagnet in 82 of 96, made strong magnets' net moments 14% too large on average, and gave moments to 13 of 22 that have no magnetic order. Its competing phases and elements may have used one too. Put on one zero, their energies agreed within 0.13 meV per atom in nine of ten, but about one magnetic run in fifty ended in another state."}, "notes": ["The moments are spins alone, and a site's is that within a sphere whose radius is about 0.4 of its atom's shortest bond.", "Tm is calculated as trivalent, with its 4f electrons held in the core, so their moment and levels are left out. Its PAW file is pslibrary's, regenerated with an added f projector that was set by agreement with VASP.", "r²SCAN puts the magnetic metals Cr, Fe and Co too low in energy beside many of their compounds, so one that has been made can seem unstable, most of all where that element is among its competing phases.", "Plain r²SCAN's moments in the antiferromagnetic metals that we tested were about right where the measured ones are large, but 1 to 2 μB too high where those are about 2 μB or less. Plain r²SCAN also gives moments, small or large, to many metals that have no magnetic order."], "caution": "Some of these results are doubtful; see the notes after them.", "values": {"magnetic_order_without_4f_moments": "antiferromagnetic", "kind_of_order_is_decided_in_this_method": true, "net_moment_without_4f_moments_μB_per_formula_unit": 0.0, "site_moments_without_4f_moments_μB": {"Co": [0.78, -0.78, 0.52, -0.52]}, "list_of_orders": [{"order": "the ground state's order (spins opposed in 2/3 of the Co–Co pairs at 2.54 Å, all at 3.91 Å and 2/3 at 4.39 Å)", "energy_meV_per_magnetic_atom": -50}, {"order": "spins opposed in 2/3 of the Co–Co pairs at 2.54 Å, all at 3.91 Å and 1/3 at 4.39 Å", "energy_meV_per_magnetic_atom": -48}, {"order": "spins opposed in all of the Co–Co pairs at 2.54 Å, all at 3.91 Å and all at 4.39 Å (0.8 μB on only 2/3 of the Co)", "energy_meV_per_magnetic_atom": -47}, {"order": "no moments", "energy_meV_per_magnetic_atom": -38}, {"order": "parallel spins (1.1 μB on Co)", "energy_meV_per_magnetic_atom": 0}]}, "structure": {"cell": {"a": 5.049, "c": 7.758}, "sites": [["Tm", "1a", 0, 0, 0], ["Co", "6i", 0.5, 0, 0.2505], ["Ge", "2c", "1/3", "2/3", 0], ["Ge", "2d", "1/3", "2/3", 0.5], ["Ge", "2e", 0, 0, 0.3444]], "relaxed_in": "r²SCAN", "starting_structure": "a calculated one from the Materials Project"}, "ground_state": {"method": "r²SCAN", "program": "our DFT code", "energy_above_hull_meV_per_atom": 62}, "notes_on_the_results": {"notes": ["By their coarse meshes of k-points, the list's energies can be several meV off.", "Spins are opposed in 2/3 of the Co–Co pairs at 2.52 Å. The spins form alternating (101) layers, 1.9 Å apart.", "This is the lowest state found from 15 collinear starts. The list's distances and energies, per Co, are from rougher runs with fewer k-points, on the structure relaxed from parallel spins. With the two compared states relaxed and with the full k-points, this state lies 54 meV per Co below parallel spins. The list leaves out further states, from −25 up.", "By our own fit to the orders' energies, the couplings compete. So a non-collinear order, which this search leaves out, may be lower."]}}